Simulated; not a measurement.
{"series": "Mn adatoms on Pt(111), under strain", "what_changes": "the biaxial strain", "about": "These values are gathered from the members' own records, and the series may have further members that aren't given here. A pair of members is compared in the methods that have both. The methods disagree on it if two put it in opposite orders, each by more than any stated margin, and it's otherwise too close to tell if one is within that margin. Signs are counted likewise. A percentage is null where the mean size is within the margin. Agreement between methods doesn't show that they're right.", "quantities": [{"quantity": "barrier for hopping, in the easiest direction, in eV", "methods_and_checks": [{"for": ["3% of biaxial compression", "1.5% of biaxial compression", "1.5% of biaxial tension", "3% of biaxial tension"], "about": "Plane-wave PAW in the DFT code. Sites and paths were searched on a learned potential that was corrected to each member's first method, and were converged in every semilocal one, while any hybrid's values are single points. A barrier for hopping is the highest saddle on the lowest route that was found from the adatom's lowest site to a copy of it, less that site's energy. On flat faces, mostly of metals, r²SCAN+rVV10's barriers have a median error of 26% against 87 measurements, which misses our mark of 20%. No strained, capped, alloyed or partly covered metal was among them."}, {"for": ["no strain"], "about": "Plane-wave PAW in the DFT code. Sites and paths were searched on a learned potential that was corrected to each member's first method, and were converged in every semilocal one, while any hybrid's values are single points. A barrier for hopping is the highest saddle on the lowest route that was found from the adatom's lowest site to a copy of it, less that site's energy. On flat faces, mostly of metals, r²SCAN+rVV10's barriers have a median error of 26% against 87 measurements, which misses our mark of 20%."}], "members": [{"member": "3% of biaxial compression", "note": "Its own record lists a doubt.", "r²SCAN+rVV10": 0.13, "PBEsol": 0.134, "RPBE": 0.124}, {"member": "1.5% of biaxial compression", "note": "Its own record lists a doubt.", "r²SCAN+rVV10": 0.151, "PBEsol": 0.151, "RPBE": 0.137}, {"member": "no strain", "note": "Its own record lists a doubt.", "r²SCAN+rVV10": 0.156, "PBEsol": 0.157, "RPBE": 0.14}, {"member": "1.5% of biaxial tension", "note": "Its own record lists a doubt.", "PBEsol": 0.157, "r²SCAN+rVV10": 0.149, "RPBE": 0.137}, {"member": "3% of biaxial tension", "note": "Its own record lists a doubt.", "PBEsol": 0.163, "r²SCAN+rVV10": 0.153, "RPBE": 0.139}], "agreement": {"margin": 0.02, "all methods": {"on_each_member's_sign": {"agree": 5, "disagree": 0}, "on_each_pair's_order": {"agree": 0, "disagree": 0, "too_close_to_tell": 10}}, "PBEsol against r²SCAN+rVV10": {"on_each_member's_sign": {"agree": 5, "disagree": 0}, "on_each_pair's_order": {"agree": 2, "disagree": 0, "too_close_to_tell": 8}, "mean_difference": 0.0046, "mean_absolute_difference_as_percent_of_the_mean_size": 3.1, "mean_absolute_difference_in_changes_between_members_as_percent_of_their_mean_size": null}, "RPBE against r²SCAN+rVV10": {"on_each_member's_sign": {"agree": 5, "disagree": 0}, "on_each_pair's_order": {"agree": 0, "disagree": 0, "too_close_to_tell": 10}, "mean_difference": -0.0124, "mean_absolute_difference_as_percent_of_the_mean_size": 8.4, "mean_absolute_difference_in_changes_between_members_as_percent_of_their_mean_size": null}}}, {"quantity": "adsorption energy, in eV", "methods_and_checks": ["Plane-wave PAW in the DFT code. Sites and paths were searched on a learned potential that was corrected to each member's first method, and were converged in every semilocal one, while any hybrid's values are single points. An adsorption energy is from the clean slab and the free atom, and is negative where the atom binds. Against 26 measured adsorption energies of metal atoms, nearly all on metals, r²SCAN+rVV10's median error is 26% (0.53 eV; always guessing the measured median gives 15%), and it binds too strongly in 21. That misses our mark of 10%."], "members": [{"member": "3% of biaxial compression", "note": "Its own record lists a doubt.", "r²SCAN+rVV10": -4.188, "PBEsol": -4.277, "RPBE": -3.44}, {"member": "1.5% of biaxial compression", "note": "Its own record lists a doubt.", "r²SCAN+rVV10": -4.221, "PBEsol": -4.309, "RPBE": -3.477}, {"member": "no strain", "note": "Its own record lists a doubt.", "r²SCAN+rVV10": -4.276, "PBEsol": -4.365, "RPBE": -3.53}, {"member": "1.5% of biaxial tension", "note": "Its own record lists a doubt.", "PBEsol": -4.427, "r²SCAN+rVV10": -4.301, "RPBE": -3.58}, {"member": "3% of biaxial tension", "note": "Its own record lists a doubt.", "PBEsol": -4.501, "r²SCAN+rVV10": -4.364, "RPBE": -3.628}], "agreement": {"margin": 0.02, "all methods": {"on_each_member's_sign": {"agree": 5, "disagree": 0}, "on_each_pair's_order": {"agree": 10, "disagree": 0}}, "PBEsol against r²SCAN+rVV10": {"on_each_member's_sign": {"agree": 5, "disagree": 0}, "on_each_pair's_order": {"agree": 10, "disagree": 0}, "mean_difference": -0.106, "mean_absolute_difference_as_percent_of_the_mean_size": 2.5, "mean_absolute_difference_in_changes_between_members_as_percent_of_their_mean_size": 31.2}, "RPBE against r²SCAN+rVV10": {"on_each_member's_sign": {"agree": 5, "disagree": 0}, "on_each_pair's_order": {"agree": 10, "disagree": 0}, "mean_difference": 0.739, "mean_absolute_difference_as_percent_of_the_mean_size": 17.3, "mean_absolute_difference_in_changes_between_members_as_percent_of_their_mean_size": 14.8}}}]}